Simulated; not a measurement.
{"film": "amorphous InGaZnO₄ (cooled at 3 K/ps)", "defect": "an oxygen vacancy", "method": "Plane-wave PAW DFT in VASP 6.6.1, with the potentials In_d, Ga_d_GW, Zn, O and H, at 450 eV, in a periodic amorphous cell of about 72 metal atoms, made self-consistent at the one k-point (¼, ¼, ¼). Each run begins with a rough one in PBEsol, which in a charged cell gives a BRMIX warning, as it starts from neutral atoms. Every run is a single point at a structure that r²SCAN relaxed in our DFT code, in a cell that a learned potential had quenched. A defect's structure is a minimum from a search about one site. It needn't be the lowest there, nor its charge the stable one. The cell has one defect for about 100 O, and a uniform background cancels any charge. Its O are matched to the perfect film's by the least movement, which also names any vacant site, and a distance from the defect is from the nearest of that site and its H. r²SCAN and LAK are meta-GGAs, and HSE06 is a screened hybrid. A quadrupole coupling, as NMR sees it, is C_Q = eQV_zz/h, where V_zz is the largest principal value in size of the electric field gradient at the nucleus, with the atoms at rest and no spin. η is that tensor's asymmetry, from 0 to 1, and near 1 the sign of C_Q means little. Q is 2.85783 for ²H, −25.58 for ¹⁷O, 772 for ¹¹⁵In, 107 for ⁷¹Ga and 122 for ⁶⁷Zn, in mb (Pyykkö, Mol. Phys. 116, 1328, 2018), the last good to 8%. The cores are frozen, so their polarisation is left out. The atoms described are any H, any hydroxyl's O, the nearest metal to any H on metal and, where electrons are trapped, the nearby metal or pair of metals whose spheres gain most s electrons in r²SCAN. Beside an H, those must also match the metals that hold the electrons in our DFT code. If that leaves no O or no metal, the most changed one is added, which is that within 4 Å whose 1s level the defect moves most, up or down. In, Ga and Zn count as bonded to O within 2.65, 2.35 and 2.5 Å, and to H within 2.45, 2.2 and 2.25, and H to O within 1.3.", "film's_making": "The film is modelled by 8 cubic, periodic and stoichiometric cells of 168 atoms, with no surface and no hydrogen of their own. A learned potential cooled each from a melt, at 3 K/ps from 1,900 to 700 K, at no pressure. r²SCAN relaxed the cells to zero pressure, though a cube keeps a shear stress of about 1 GPa, and aged them: it put a vacancy (neutral, and +2) or a proton at each O, or a hydride beside each metal atom, relaxed, undid that and relaxed again, and kept any form that was over 0.04 eV lower with no O–O or metal–metal bond. A wider search can still find lower ones. A sputtered or ALD film isn't made so, and its structure may differ.", "known_errors": "Against PySCF's r²SCAN with all electrons in 11 small molecules, the gradients at In, Ga and Zn were on average 10 to 12% too small with the usual potentials, and 2 to 4% with semicore ones, which free the next s and p shells. With either they were about 4% too small at O, and 3% too large at H. In four cells of amorphous InGaZnO₄, semicore potentials raised In's by 10%, Ga's by 9% and Zn's by 4%. No value here is corrected for that. In five defects' cells with the usual potentials, a cutoff of 600 eV or four k-points moved an element's in r²SCAN by under 1% on average. No larger cell was tried, and no second code has repeated a film.", "lab_check": "Against seven measured couplings of Zn, Ga and O in crystalline oxides and hydroxides, r²SCAN's median miss was 20%, which misses our bar of 15%, LAK's 20% and HSE06's 18%. r²SCAN's were 20 to 26% too small at three Ga, 43% at the one Zn, and up to 17% too large at three O. With semicore potentials, which we tried afterwards, its median miss was 18%. We found none at In or H, or in a film.", "series": "Quadrupole couplings: oxygen vacancies in amorphous InGaZnO₄ (cooled at 3 K/ps)", "cell": {"name": "cell 3, site 115", "atoms_with_no_defect": "In24 Ga24 Zn24 O96", "side_Å": 12.85, "film's_density_g/cm³": 5.88}, "charge": "0", "metals_about_the_vacant_site_in_the_perfect_film": "InGa2", "atoms_within_4_Å_of_the_defect_or_described_below,_by_their_numbers_in_this_cell,_xyz_in_Å": "the vacant site: 0.00 0.00 0.00; Ga 47: 0.73 1.31 -0.76; In 2: -1.71 -0.09 -0.75; Ga 30: -0.41 -1.29 1.95; O 133: 0.50 -2.28 0.63; O 120: -1.99 -0.29 1.67; O 110: 2.49 0.84 -1.08; O 144: 1.26 -0.83 2.58; O 130: -0.05 1.82 -2.40; O 115: 0.79 3.02 -0.01; O 161: -2.44 -2.03 -0.43; In 21: 2.54 -1.15 -1.82; O 155: 0.01 2.14 2.67; O 139: 1.02 -0.93 -3.15; Ga 38: 2.33 -2.14 1.35; Ga 34: -0.57 3.22 1.23; O 154: -2.30 2.56 1.01; O 121: -1.96 -0.24 -3.04; Ga 29: -0.24 0.33 -3.61; Ga 28: -2.65 1.33 2.32; O 163: 3.49 -1.49 0.00", "nuclei": [{"nucleus": "¹⁷O of atom 130", "is": "the most changed O within 4 Å", "neighbours_(and_how_many_O_each_metal_has)": "Ga at 1.88 Å (4 O), Ga at 1.89 Å (3 O), Ga at 1.92 Å (4 O)", "from_the_defect_Å": 3.01, "in_the_perfect_film": "Ga at 1.90 Å (4 O), Ga at 1.90 Å (4 O), Ga at 1.98 Å (4 O)", "moved_from_there_Å": 0.48, "in_the_perfect_film_in_r²SCAN": {"C_Q_MHz": 3.39, "η": 0.65}, "C_Q_MHz": {"r²SCAN": 5.14, "LAK": 4.73, "HSE06": 5.41}, "η": {"r²SCAN": 0.6, "LAK": 0.64, "HSE06": 0.58}}, {"nucleus": "¹¹⁵In of atom 2", "is": "a metal with a share of the trapped electrons", "neighbours": "O at 2.09, 2.31, 2.35 and 2.45 Å; nearest metal Ga at 2.82 Å", "from_the_defect_Å": 1.87, "in_the_perfect_film": "O at 2.08, 2.12, 2.18, 2.23 and 2.39 Å; nearest metal Ga at 3.08 Å", "moved_from_there_Å": 0.26, "s_electrons_gained_in_r²SCAN": 0.15, "in_the_perfect_film_in_r²SCAN": {"C_Q_MHz": 177, "η": 0.81}, "C_Q_MHz": {"r²SCAN": -323, "LAK": -335, "HSE06": -350}, "η": {"r²SCAN": 0.59, "LAK": 0.55, "HSE06": 0.56}}, {"nucleus": "⁷¹Ga of atom 47", "is": "a metal with a share of the trapped electrons", "neighbours": "O at 1.84, 1.87 and 1.89 Å; nearest metal In at 2.82 Å", "from_the_defect_Å": 1.68, "in_the_perfect_film": "O at 1.82, 1.84, 1.86 and 1.90 Å; nearest metal Ga at 3.10 Å", "moved_from_there_Å": 0.26, "s_electrons_gained_in_r²SCAN": 0.07, "in_the_perfect_film_in_r²SCAN": {"C_Q_MHz": 18.8, "η": 0.47}, "C_Q_MHz": {"r²SCAN": 10.9, "LAK": 11.5, "HSE06": 11.6}, "η": {"r²SCAN": 0.9, "LAK": 0.83, "HSE06": 0.92}}], "other_atoms_within_4_Å": {"columns": "the atom (and its neighbours), its distance from the defect in Å, C_Q in MHz in the perfect film in r²SCAN, the same here in r²SCAN, LAK and HSE06, and η here in r²SCAN", "rows": ["Ga 30 (4 O, was 5 O) 2.38 -15.0 -22.6 -22.5 -23.6 0.67", "O 133 (InGa2, was InGa2Zn) 2.42 3.45 3.90 3.65 4.11 0.61", "O 120 (In2Ga2) 2.61 -3.17 -4.19 -4.03 -4.33 0.57", "O 110 (InGaZn, was InGaZn2) 2.84 -3.44 -3.98 -3.69 -4.10 0.83", "O 144 (InGa2) 2.99 5.03 4.77 4.41 5.00 0.26", "O 115 (InGa2) 3.12 5.47 5.59 5.26 5.78 0.36", "O 161 (In2Zn) 3.20 4.28 4.76 4.35 5.04 0.63", "In 21 (5 O) 3.33 -319 -271 -269 -287 0.94", "O 155 (In2Ga) 3.42 4.44 4.50 4.25 4.68 0.88", "O 139 (In2Ga) 3.44 4.57 4.19 -3.83 4.52 0.99", "Ga 38 (5 O) 3.44 -7.5 -9.5 -9.4 -9.8 0.77", "Ga 34 (4 O) 3.50 16.1 16.1 16.1 16.6 0.16", "O 154 (InGa2) 3.58 4.16 4.44 4.08 4.70 0.12", "O 121 (In2GaZn) 3.63 -2.85 -3.07 -2.89 -3.28 0.47", "Ga 29 (4 O) 3.63 22.1 18.0 18.3 18.5 0.60", "Ga 28 (4 O) 3.76 -20.8 -19.4 -19.4 -20.1 0.78", "O 163 (InGaZn2, was InGaZn) 3.80 4.35 -2.20 -2.07 -2.34 0.62"]}, "run_times": ["r²SCAN ground state, with core levels and field gradients, in VASP, 2 runs (167 to 168 atoms): 585 to 847 s each on 16 vCPUs (AMD EPYC, Intel Xeon).", "LAK ground state, with core levels and field gradients, in VASP (167 atoms): 1,020 s on 16 vCPUs (AMD EPYC).", "HSE06 ground state, with core levels and field gradients, in VASP (167 atoms): 2,902 s on 16 vCPUs (Intel Xeon)."]}